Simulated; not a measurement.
{"formula": "Ni3P", "space_group": "I-4", "property": "the elastic constants, and the bulk, shear and Young's moduli", "method": {"name": "small strains, starting from the crystal as relaxed in PBEsol", "program": "our DFT code", "run_in": "PBEsol", "as_run": ["Our DFT code strained the relaxed crystal, in PBEsol."], "in_general": "The cell is strained slightly along each independent direction, its atoms are relaxed, and the elastic constants are read from the stresses, in the ground state's own method and magnetic order. The moduli are Hill's means for a dense polycrystal at 0 K. They say how a perfect crystal gives at first, and nothing of when it yields or breaks. Our DFT code, VASP or ABINIT gives the forces and stresses, and our own scripts fit the constants to them. Outside our DFT code they also relax the atoms, and they correct VASP's stress for its cutoff."}, "notes": ["Our DFT code strained the relaxed crystal, in PBEsol."], "structure": {"cell": {"a": 8.836, "c": 4.321}, "sites": [["Ni", "8g", 0.0327, 0.1345, 0.2258], ["Ni", "8g", 0.0768, 0.6121, 0.0087], ["Ni", "8g", 0.1683, 0.7205, 0.4953], ["P", "8g", 0.0484, 0.2146, 0.73]], "relaxed_in": "PBEsol", "starting_structure": "a measured one from the Crystallography Open Database"}, "values": {"bulk_modulus_in_GPa": 230, "shear_modulus_in_GPa": 65, "Young's_modulus_in_GPa": 178}, "notes_on_the_results": {"notes": ["Elastic constants in GPa (atoms relaxed under strains of about 2%, x along a and y in the plane of a and b): C₁₁ = 297, C₁₂ = 203, C₁₃ = 189, C₃₃ = 313, C₄₄ = 68.1, C₆₆ = 85.4, C₁₆ = −2.7.", "A polycrystal, by Hill's mean: bulk modulus 230 GPa, shear modulus 64.7 GPa, Young's modulus 178 GPa, Poisson's ratio 0.37."]}, "run_times": {"this_calculation": ["Our DFT code, PBEsol relaxation in a fixed cell for the elastic constants, 4 runs (16 atoms, 14×14×14 k-mesh): from 13 min to 32 min (both of those: 5 steps) on 16 vCPUs, summing to 81 min."]}}